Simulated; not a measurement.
{"formula": "Sr5(AsO4)3F", "space_group": "P6_3/m", "property": "elastic stiffness", "method": {"name": "r²SCAN, from the stresses under strains of about 1% with the atoms relaxed, at 0 K", "program": "dft", "known_error": "In our tests of r²SCAN on semiconductors and insulators without moments, the bulk modulus was typically 6% from the measured one (167 crystals), and the shear modulus 4%, mostly too high (57)."}, "notes": ["The constants are the independent ones, in Voigt's notation, with x along a and y in the plane of a and b.", "The first three moduli are a polycrystal's, as Hill's means of Reuss's and Voigt's bounds, and they give the sound speeds and the Debye temperature. The hydrostatic bulk modulus is a single crystal's, in the limit of zero pressure. The minimum conductivity is Cahill's estimate of what vibrations alone would carry in the same solid fully disordered, at high temperature, and isn't the crystal's.", "An elastically stable crystal can still have unstable vibrations.", "The remaining notes are on the crystal's structure and ground state.", "The gap in r²SCAN is typically 20 to 30% too narrow, by our tests."], "values": {"bulk_modulus_GPa": 75.9, "shear_modulus_GPa": 35.7, "young_modulus_GPa": 92.7, "poisson_ratio": 0.3, "elastically_stable": true, "elastic_constants_GPa": {"C11": 121, "C12": 45.7, "C13": 51.1, "C33": 151, "C44": 30.8}, "density_g_per_cm3": 4.51, "hydrostatic_bulk_modulus_GPa": 75.4, "bulk_modulus_bounds_GPa": [75.4, 76.4], "shear_modulus_bounds_GPa": [35.4, 36.1], "universal_anisotropy_index": 0.11, "bulk_over_shear_modulus": 2.12, "young_moduli_along_x_y_z_GPa": [95.4, 95.4, 120], "linear_compressibilities_along_x_y_z_per_TPa": [5.03, 5.03, 3.22], "longitudinal_sound_speed_km_per_s": 5.23, "transverse_sound_speed_km_per_s": 2.81, "mean_sound_speed_km_per_s": 3.14, "debye_temperature_K": 377, "minimum_lattice_thermal_conductivity_W_per_m_K": 0.98}, "structure": {"cell": {"a": 10, "c": 7.423}, "sites": [["Sr", "4f", "1/3", "2/3", 0.0008], ["Sr", "6h", 0.0104, 0.25, 0.25], ["As", "6h", 0.3997, 0.3684, 0.25], ["O", "6h", 0.1624, 0.6776, 0.25], ["O", "6h", 0.5299, 0.1251, 0.25], ["O", "12i", 0.0914, 0.3433, 0.5675], ["F", "2a", 0, 0, 0.25]], "relaxed_in": "r²SCAN", "starting_structure": "a measured one from the Crystallography Open Database"}, "ground_state": {"method": "r²SCAN", "program": "dft", "energy_above_hull_meV_per_atom": 0, "magnetic_order": "none"}, "run_times": {"this_property": ["r²SCAN relaxation in a fixed cell for the elastic constants, 5 runs (42 atoms, 36 k-points): from 22 s (3 steps) to 72 s (6 steps) on 16 vCPUs (AMD EPYC), summing to 4.3 min."]}}